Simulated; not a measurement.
{"material": "P4₁2₁2 Ti₅Si₄(001) on P2₁3 PdGa(100)", "family": "joints between two conductors", "design": {"substrate": "PdGa", "film": "Ti5Si4", "fit": 1}, "method": "One abrupt interface between two stoichiometric slabs in vacuum, at 0 K, with the film strained to the substrate. Indices are on the axes of each space group's standard setting. Each crystal was relaxed beforehand in r²SCAN+rVV10 in VASP. The learned potential PET-MAD ranked its faces and endings, and with D3 chose the arrangement, and but for magnetic metals and some other magnets set the film's thinning and inner displacements and each slab's far face, which DFT holds as they are. r²SCAN+rVV10 in our DFT code (PAW, 480 eV, dipole correction) relaxed up to 6 Å on each side of the interface, and the same atoms of each slab alone, for up to three pairs of endings. The values are those of the pair with the highest work of separation less the cost of its two cuts, which is the potential's less what the bare slabs gain in DFT.", "check_against_measurements": {"summary": "The works were compared with published values for 30 pairs. The 6 pairs of solid elements, whose values rest on estimated surface energies, were 0.27 J/m² off (root mean square), but the 24 of a metal on a carbide, nitride or boride, mostly measured as liquid drops and then raised by 28% (the median by which the solid metals' calculated surface energies exceed their liquids' measured surface tensions), were 1.3 J/m² too high on average, and their differences hardly beat predicting none (1.15 against 1.26 J/m²). The work functions of 41 faces, nearly all of elements, were 0.31 eV off, and 0.11 eV too low on average. Works between other compounds, and the distance, are unchecked. About a fifth of the library was added after this comparison: most of its magnets, ordered alloys and semimetals, every crystal of over 24 atoms, and those with Pr, Nd or a noble gas.", "properties": {"work of separation": {"bar": "missed, with an error in a change of 1.18 J/m², against a bar of 0.45 and 1.44 for predicting no change", "least_change_taken_as_resolved": "1.45 J/m²"}, "contact potential": {"bar": "missed, with an error in a change of 0.41 eV, against a bar of 0.30 and 0.82 for predicting no change", "least_change_taken_as_resolved": "0.45 eV"}}}, "warnings": ["Only those faces of Ti₅Si₄ that have small cells were tried, so it may have one of lower energy.", "Nothing tests how far the two crystals would react in time, or whether this interface could be grown. Other faces, endings or oxygen contents can give very different values."], "caution": "Some of these results are doubtful; see the notes after them.", "substrate": {"formula": "PdGa", "space_group": "P2_13", "lattice_lengths_A": [4.889, 4.889, 4.889], "face": "(100)", "cells_in_the_ending": 1, "outer_planes_before_relaxing": "PdGa, PdGa at 1.0 Å, PdGa at 2.5 Å", "on_the_relaxed_bare_face": "each element's outermost atom lies at a depth of 0.0 Å for Pd and 0.0 Å for Ga", "bare_work_function_eV": 4.56}, "film": {"formula": "Ti5Si4", "space_group": "P4_12_12", "lattice_lengths_A": [6.679, 6.679, 12.144], "face": "(001)", "cells_in_the_ending": 1, "outer_planes_before_relaxing": "Si, Ti at 0.4 Å, Ti at 0.8 Å, Ti at 1.2 Å (the cut goes through a plane of Si₂, and leaves it partly filled, with Si)", "on_the_relaxed_bare_face": "each element's outermost atom lies at a depth of 0.0 Å for Si and 0.7 Å for Ti", "note": "The lattice lengths are the unstrained crystal's, and the bare levels the strained film's.", "bare_work_function_eV": 4.02}, "fit": "1 cell of Ti₅Si₄(001) on 2 of PdGa(100), with [100] along [011], in 47.8 Å² and 76 atoms; the film is strained by +3.5% and +3.5% in the plane and −1.5% along its normal", "values": {"work_of_separation_J_per_m2": 3.13, "shortest_distance_across_A": 2.45, "contact_potential_eV": -0.54}, "standard_errors": {"work_of_separation_J_per_m2": 0.09, "contact_potential_eV": 0.17, "shortest_distance_across_A": 0.01}, "definitions": {"work_of_separation_J_per_m2": "The energy to part the interface into two relaxed slabs, with the film still strained.", "shortest_distance_across_A": "The shortest distance between an atom of the substrate and one of the film.", "contact_potential_eV": "The film's work function less the substrate's, on the bare faces that join.", "standard_errors": "Rough allowances for tied endings, a field in a slab, charge in r²SCAN's bands or a semimetal's gap on the k-mesh. They aren't statistical, and leave out the method's own error."}, "search": ["the learned potential PET-MAD, with D3's dispersion, relaxed 120 placings of 3 pairs of endings, and has a work of separation of 3.35 J/m² for this one", "PdGa ends, before relaxing and in one cell of its face, in PdGa, PdGa at 1.0 Å, PdGa at 2.5 Å", "Ti₅Si₄ ends, before relaxing and in one cell of its face, in Si, Ti at 0.4 Å, Ti at 0.8 Å, Ti at 1.2 Å (the cut goes through a plane of Si₂, and leaves it partly filled, with Si)", "Ti₅Si₄ is chiral, and the search may have laid it in either hand"], "other_endings": ["in the same DFT with Ti₅Si₄ ending in Ti, Ti at 0.4 Å, Si₂ at 0.9 Å, Ti₂ at 1.5 Å, which ranks 0.04 J/m² behind: contact potential −0.88 eV and work of separation 2.96 J/m², with a bare work function of 3.69 eV for Ti₅Si₄ and Si–Pd nearest across (its joined cell's furthest atom, of Ga, moved 0.25 Å)", "in the same DFT with Ti₅Si₄ ending in Ti, Si₂ at 0.5 Å, Ti₂ at 1.1 Å, Si₂ at 1.8 Å, which ranks 0.14 J/m² behind: contact potential −0.16 eV and work of separation 2.85 J/m², with a bare work function of 4.41 eV for Ti₅Si₄ and Si–Pd nearest across (its joined cell's furthest atom, of Pd, moved 1.19 Å)", "another pair of endings ties with the first, in this ranking or in the potential's alone, so its values could have come first"], "bonding": "shortest distance across 2.45 Å (Si–Pd, the film's atom first); contacts within 1.17 times their covalent radii and 0.7 Å of both atoms' shortest: Si–Pd 10.5 per nm² at 2.45–2.55 Å, Si–Ga 4.2 per nm² at 2.53–2.68 Å, Ti–Ga 14.6 per nm² at 2.61–2.98 Å, Ti–Pd 12.5 per nm² at 2.75–3.13 Å", "structure": {"cell_A": [[4.889, 4.889, 0.0], [-4.889, 4.889, 0.0], [0.0, 0.0, 38.4]], "symbols": "Pd Ga Ga Pd Pd Ga Ga Pd Pd Ga Ga Pd Pd Ga Ga Pd Pd Ga Ga Pd Pd Ga Ga Pd Pd Ga Ga Pd Pd Ga Ga Pd Pd Ga Ga Pd Pd Ga Ga Pd Si Ti Ti Si Si Ti Ti Ti Si Si Ti Ti Si Si Ti Ti Ti Si Si Ti Ti Si Si Ti Ti Ti Si Si Ti Ti Si Si Ti Ti Ti Si", "substrate_atoms": 40, "positions_from_the_learned_potential_A": [[0.78, 4.26, 7.74], [1.67, 1.85, 7.69], [3.24, 4.17, 8.38], [-0.74, 6.64, 8.59], [-3.16, 5.65, 10.08], [0.75, 3.23, 10.07], [-0.78, 5.67, 10.96], [3.15, 3.18, 11.02], [0.7, 4.19, 12.43], [1.68, 1.68, 12.5], [3.2, 4.14, 13.39], [-0.72, 6.63, 13.42], [-3.15, 5.61, 14.87], [0.8, 3.16, 14.95], [-0.75, 5.68, 15.77], [-1.69, 8.04, 15.82], [0.64, 4.12, 17.29], [1.4, 1.96, 18.73], [3.05, 4.22, 18.02], [-0.7, 6.84, 18.68], [-4.11, 4.26, 7.74], [1.67, 6.74, 7.69], [-1.65, 4.17, 8.38], [-0.74, 1.75, 8.59], [1.73, 5.65, 10.08], [0.75, 8.12, 10.07], [-0.78, 0.78, 10.96], [-1.74, 3.18, 11.02], [0.7, 9.08, 12.43], [1.68, 6.57, 12.5], [-1.69, 4.13, 13.4], [-0.73, 1.75, 13.44], [1.74, 5.6, 14.86], [0.75, 8.13, 14.92], [-0.71, 0.9, 15.88], [-1.77, 3.19, 15.89], [-4.24, 4.31, 17.33], [1.6, 6.48, 17.25], [-1.79, 4.69, 17.95], [-1.15, 2.28, 18.71], [1.4, 2.16, 30.71], [-1.0, 2.36, 30.43], [-1.09, 7.28, 30.35], [-0.54, 4.87, 29.9], [3.36, 4.88, 29.8], [-3.55, 4.95, 29.24], [1.39, 6.67, 29.02], [1.4, 3.51, 28.48], [-1.56, 3.43, 28.23], [-0.59, 8.33, 28.05], [-0.99, 5.89, 27.52], [-1.04, 1.04, 27.45], [1.4, 1.43, 26.91], [1.4, 5.43, 26.74], [1.43, 8.31, 26.38], [-0.29, 3.44, 25.98], [2.87, 3.44, 25.6], [-1.99, 5.38, 25.22], [2.9, 6.33, 25.02], [0.44, 1.06, 24.54], [0.4, 5.9, 24.46], [0.02, 8.35, 23.96], [0.96, 3.43, 23.74], [-1.95, 3.49, 23.38], [-1.97, 6.64, 22.97], [2.95, 4.89, 22.58], [-3.99, 4.98, 22.27], [0.04, 4.95, 22.08], [0.44, 7.39, 21.56], [0.55, 2.48, 21.38], [-1.93, 2.08, 21.03], [2.93, 2.99, 20.66], [-2.09, 4.97, 20.6], [4.59, 4.91, 20.02], [1.45, 5.12, 19.89], [1.45, 7.89, 19.31]], "relaxed_positions_A": [[0.78, 4.26, 7.74], [1.67, 1.85, 7.69], [3.24, 4.17, 8.38], [-0.74, 6.64, 8.59], [-3.16, 5.65, 10.08], [0.75, 3.23, 10.07], [-0.78, 5.67, 10.96], [3.15, 3.18, 11.02], [0.7, 4.19, 12.43], [1.68, 1.68, 12.5], [3.21, 4.15, 13.37], [-0.71, 6.66, 13.42], [-3.13, 5.6, 14.89], [0.82, 3.15, 14.95], [-0.71, 5.66, 15.7], [-1.69, 8.0, 15.85], [0.64, 4.15, 17.3], [1.39, 2.0, 18.72], [3.07, 4.24, 18.01], [-0.67, 6.85, 18.7], [-4.11, 4.26, 7.74], [1.67, 6.74, 7.69], [-1.65, 4.17, 8.38], [-0.74, 1.75, 8.59], [1.73, 5.65, 10.08], [0.75, 8.12, 10.07], [-0.78, 0.78, 10.96], [-1.74, 3.18, 11.02], [0.7, 9.08, 12.43], [1.68, 6.57, 12.5], [-1.7, 4.13, 13.37], [-0.71, 1.76, 13.46], [1.77, 5.58, 14.87], [0.78, 8.13, 14.9], [-0.7, 0.86, 15.84], [-1.75, 3.16, 15.92], [-4.22, 4.29, 17.34], [1.59, 6.5, 17.25], [-1.79, 4.75, 17.9], [-1.16, 2.33, 18.74], [1.39, 2.18, 30.73], [-1.02, 2.38, 30.45], [-1.1, 7.3, 30.37], [-0.56, 4.89, 29.92], [3.34, 4.9, 29.82], [-3.56, 4.97, 29.26], [1.38, 6.69, 29.04], [1.39, 3.53, 28.49], [-1.58, 3.45, 28.25], [-0.6, 8.35, 28.07], [-1.0, 5.91, 27.54], [-1.05, 1.06, 27.47], [1.39, 1.45, 26.93], [1.39, 5.45, 26.76], [1.42, 8.33, 26.39], [-0.31, 3.46, 26.0], [2.85, 3.46, 25.61], [-2.0, 5.4, 25.24], [2.88, 6.35, 25.04], [0.43, 1.08, 24.55], [0.4, 5.91, 24.45], [-0.01, 8.36, 23.98], [0.96, 3.45, 23.74], [-1.96, 3.51, 23.41], [-1.98, 6.65, 22.97], [2.92, 4.93, 22.58], [-4.01, 4.98, 22.29], [0.01, 4.95, 22.07], [0.44, 7.41, 21.58], [0.56, 2.48, 21.39], [-1.94, 2.14, 21.07], [2.94, 3.01, 20.64], [-2.14, 5.03, 20.57], [4.59, 4.94, 20.02], [1.47, 5.12, 19.89], [1.45, 7.91, 19.34]], "largest_force_eV_per_A": 0.015}, "notes_on_the_results": {"warnings": ["The joined cell has rearranged, moving an atom of Ga in PdGa by 1.4 Å, and another search could end elsewhere."]}, "run_times": ["structure search with the learned potential PET-MAD and D3 (76 atoms): 225 s on 16 vCPUs (AMD EPYC).", "r²SCAN+rVV10 relaxation of a slab in our DFT code, 7 runs (36 to 76 atoms): 33 to 155 s each on 16 vCPUs (Intel Xeon).", "r²SCAN+rVV10 single point of a slab in our DFT code, 7 runs (36 to 76 atoms): 48 to 244 s each on 16 vCPUs (Intel Xeon)."]}